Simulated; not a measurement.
{"formula": "CsCaGaS3", "space_group": "Cmcm", "property": "relaxed structure and formation energy", "method": {"name": "r²SCAN+rVV10", "program": "dft"}, "notes": ["A learned potential took the relaxation's first steps, and DFT finished it. No distortion of lower symmetry was looked for, except any that an order of spins or orbitals brings, so the crystal may be unstable against one.", "The hull is built from a list of measured and predicted phases of these elements, in the same method. Most of those were relaxed by a learned potential and then loosely by DFT, which in a few left the potential's cell as it was.", "A label such as S1 counts that element's sites, in the structure's order.", "The formation energy is relative to bcc Cs, fcc Ca, α-Ga and orthorhombic S₈.", "Our list of phases has no other structure of this formula, so none was compared.", "The gap in r²SCAN+rVV10 is typically 20 to 30% too narrow, by our tests."], "structure": {"cell": {"a": 3.965, "b": 15.426, "c": 10.875}, "sites": [["Cs", "4c", 0, 0.2657, 0.25], ["Ca", "4a", 0, 0, 0], ["Ga", "4c", 0, 0.5473, 0.25], ["S", "4c", 0, 0.955, 0.25], ["S", "8f", 0, 0.3813, 0.5725]], "relaxed_in": "r²SCAN+rVV10", "before_relaxation": {"source": "a calculated one from the Open Quantum Materials Database", "space_group": "Cmcm", "cell": {"a": 4.014, "b": 15.76, "c": 11.07}, "sites": [["Cs", "4c", 0, 0.2596, 0.25], ["Ca", "4a", 0, 0, 0], ["Ga", "4c", 0, 0.5431, 0.25], ["S", "4c", 0, 0.9525, 0.25], ["S", "8f", 0, 0.3854, 0.5751]]}}, "values": {"formation_energy_eV_per_atom": -1.625, "energy_above_hull_meV_per_atom": 59, "cohesive_energy_eV_per_atom": 4.17, "band_gap_eV": 2.4, "gap_is_direct": true, "least_direct_gap_eV": 2.4, "density_g_per_cm3": 3.38, "volume_Å3_per_atom": 27.71, "magnetic_order": "none", "dimensions_of_bonding": 3, "is_polar": false, "nearest_neighbours_Å": {"Ga–S": 2.22, "Ca–S": 2.81, "Cs–S": 3.53}, "neighbours": {"Cs": "8 S (2 at 3.53, 4 at 3.58 and 2 at 3.93 Å) and 2 Ga at 3.91 Å", "Ca": "6 S at 2.81 Å [CaS₆ octahedron, angles 84 to 96°]", "Ga": "4 S (2 at 2.22 and 2 at 2.44 Å) [GaS₄ tetrahedron, angles 107 to 121°]", "S1": "2 Ga at 2.44 Å (109° apart), 2 Ca at 2.81 Å and 2 Cs at 3.53 Å", "S2": "1 Ga at 2.22 Å, 2 Ca at 2.81 Å and 3 Cs (2 at 3.58 and 1 at 3.93 Å)"}, "shortest_distances_of_other_pairs_Å": {"Ca–Ga": 3.44, "Cs–Cs": 3.96, "Ca–Ca": 3.96, "Ga–Ga": 3.96}, "lowest_mixture_of_other_formulas": [{"formula": "CsGaS2", "space_group": "C2/c", "share_of_atoms": 0.667, "formation_energy_eV_per_atom": -1.284, "structure_is_from": "OQMD"}, {"formula": "CaS", "space_group": "Fm-3m", "share_of_atoms": 0.333, "formation_energy_eV_per_atom": -2.485, "structure_is_from": "the Materials Project"}], "energy_above_that_mixture_meV_per_atom": 59}, "notes_on_the_results": {"notes": ["Through its 6 S, Ca shares edges with 2 Ca and 4 Ga, and corners with 2 Ca (Ca–S–Ca 151°). Through its 4 S, Ga shares edges with 4 Ca, and corners with 2 Ga (Ga–S–Ga 109°). That count leaves out Cs.", "No moments survive from a start with parallel spins.", "The band gap is direct, at Γ."], "on_the_method": {"known_error": "On compounds with a large volume per atom in our tests, it missed measured formation enthalpies by 0.06 eV per atom and volumes by 1.7% on average. Its competing phases and elements may have used any of our builds. Put on one zero, their energies agreed within 0.13 meV per atom in nine of ten, but about one magnetic run in fifty ended in another state."}}, "run_times": {"relaxation_and_ground_state": ["The learned potential PET-MAD, first guess at the structure, which DFT may not use (12 atoms): 9 s on 4 vCPUs (AMD EPYC).", "r²SCAN+rVV10 single point, 2 runs (12 atoms): 10 s (120 k-points) and 34 s (48 k-points, spin-polarised) on 4 vCPUs.", "r²SCAN+rVV10 relaxation (12 atoms, 48 k-points, 6 steps): 13 s on 16 vCPUs (Intel Xeon).", "r²SCAN+rVV10 single point with band energies (12 atoms, 48 k-points, bands at 66 k-points): 10 s on 16 vCPUs (Intel Xeon).", "r²SCAN+rVV10 single point with band energies (12 atoms, 48 k-points, bands at 20 k-points): 15 s on 4 vCPUs (Intel Xeon).", "Together these used 11 vCPU-minutes."]}}